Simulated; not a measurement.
{"formula": "VPt6Sn", "space_group": "P4/mmm", "property": "relaxed structure and formation energy", "method": {"name": "r²SCAN", "program": "our DFT code", "known_error": "On magnetic metals in our tests, it missed measured formation enthalpies by 0.08 eV per atom and volumes by 2% on average. Its competing phases and elements may have used any of our builds. Put on one zero, their energies agreed within 0.13 meV per atom in nine of ten, but about one magnetic run in fifty ended in another state."}, "notes": ["A learned potential took the relaxation's first steps, and DFT finished it. No distortion of lower symmetry was looked for, except any that an order of spins or orbitals brings, so the crystal may be unstable against one.", "The values with spin–orbit coupling rest on a further run, with no atom moved and the spins started along c. All the others leave it out. In our tests on six compounds, our DFT code and VASP differed by 0.01 eV per atom on average in the coupling's effect on the formation energy.", "The hull is built from a list of measured and predicted phases of these elements, in the same method. Most of those were relaxed by a learned potential and then loosely by DFT, which in a few left the potential's cell as it was.", "In our tests the cohesive energies of 22 transition metals missed by 0.4 eV per atom on average, and a compound carries its elements' errors in proportion.", "The states at the Fermi level are averaged over about 0.1 eV.", "A label such as Pt1 counts that element's sites, in the structure's order.", "The formation energy is relative to bcc V, fcc Pt and grey Sn.", "Our list of phases has no other structure of this formula, so none was compared.", "r²SCAN puts grey tin, the reference for Sn, about 0.1 eV per atom too far below white tin, the metal (against the real difference in Mehl et al., arXiv:2010.07168). So a metal's formation energy can be about 0.1 eV too high for each Sn atom, as our fit to measured intermetallics also finds, with a wide scatter. That changes its energy above the hull only where elemental Sn is a competing phase.", "r²SCAN can give a metal moments that are too large, or that the real one lacks, and can choose the wrong order."], "caution": "Some of these results are doubtful; see the notes after them.", "structure": {"cell": {"a": 3.953, "c": 7.97}, "sites": [["V", "1a", 0, 0, 0], ["Pt", "1c", 0.5, 0.5, 0], ["Pt", "1d", 0.5, 0.5, 0.5], ["Pt", "4i", 0, 0.5, 0.238], ["Sn", "1b", 0, 0, 0.5]], "relaxed_in": "r²SCAN", "before_relaxation": {"source": "a calculated one from the Alexandria database", "space_group": "P4/mmm", "cell": {"a": 3.978, "c": 8.041}, "sites": [["V", "1a", 0, 0, 0], ["Pt", "1c", 0.5, 0.5, 0], ["Pt", "1d", 0.5, 0.5, 0.5], ["Pt", "4i", 0, 0.5, 0.2364], ["Sn", "1b", 0, 0, 0.5]]}}, "values": {"formation_energy_eV_per_atom": -0.455, "energy_above_hull_meV_per_atom": 3, "cohesive_energy_eV_per_atom": 5.71, "band_gap_eV": 0.0, "states_at_fermi_level_per_eV_per_atom": 0.5, "unenhanced_sommerfeld_coefficient_mJ_per_K2_per_mol_of_atoms": 1.17, "density_g_per_cm3": 17.87, "volume_Å3_per_atom": 15.57, "magnetic_order": "antiferromagnetic", "kind_of_order_is_decided_in_this_method": false, "net_moment_μB_per_formula_unit": 0.0, "formation_energy_with_spin_orbit_eV_per_atom": -0.428, "band_gap_with_spin_orbit_eV": 0.0, "states_at_fermi_level_with_spin_orbit_per_eV_per_atom": 0.51, "dimensions_of_bonding": 3, "is_polar": false, "nearest_neighbours_Å": {"Pt–Pt": 2.74, "V–Pt": 2.74, "Pt–Sn": 2.8}, "neighbours": {"V": "12 Pt (8 at 2.74 and 4 at 2.80 Å) [cuboctahedron]", "Pt1": "8 Pt at 2.74 Å and 4 V at 2.80 Å [cuboctahedron]", "Pt2": "4 Sn at 2.80 Å and 8 Pt at 2.88 Å [cuboctahedron]", "Pt3": "2 V at 2.74 Å, 8 Pt (2 at 2.74, 4 at 2.80 and 2 at 2.88 Å) and 2 Sn at 2.88 Å [cuboctahedron]", "Sn": "12 Pt (4 at 2.80 and 8 at 2.88 Å) [cuboctahedron]"}, "shortest_distances_of_other_pairs_Å": {"V–V": 3.95, "Sn–Sn": 3.95, "V–Sn": 3.98}, "lowest_mixture_of_other_formulas": [{"formula": "Pt3Sn", "space_group": "Pm-3m", "share_of_atoms": 0.5, "formation_energy_eV_per_atom": -0.393, "structure_is_from": "the Materials Project"}, {"formula": "VPt3", "space_group": "Pm-3m", "share_of_atoms": 0.5, "formation_energy_eV_per_atom": -0.524, "structure_is_from": "the Materials Project"}], "energy_above_that_mixture_meV_per_atom": 3}, "notes_on_the_results": {"notes": ["The magnetic order is undecided, since the lowest states are too close to rank with confidence."]}, "run_times": {"relaxation_and_ground_state": ["The learned potential PET-OMat, first guess at the structure, which DFT may not use (8 atoms): 18 s on 4 vCPUs (Intel Xeon).", "Our DFT code, r²SCAN single point, 11 runs: from 8 s (8 atoms, 294 k-points, light settings) to 38 s (8 atoms, 784 k-points, spin-polarised) on 4 vCPUs (AMD EPYC), summing to 3.6 min.", "Our DFT code, r²SCAN single point, 6 runs (spin-polarised): from 9 s (16 atoms, 196 k-points, light settings) to 29 s (32 atoms, 100 k-points, light settings) on 16 vCPUs (AMD EPYC), summing to 1.9 min.", "Our DFT code, r²SCAN relaxation (8 atoms, 294 k-points, spin-polarised, 4 steps): 10 s on 16 vCPUs (AMD EPYC).", "Our DFT code, r²SCAN single point with band energies (16 atoms, 392 k-points, bands at 111 k-points, spin-polarised): 44 s on 16 vCPUs (AMD EPYC).", "Our DFT code, r²SCAN single point with density of states (16 atoms, 98 k-points, 784-point k-mesh for the density of states, spin-polarised): 24 s on 16 vCPUs (AMD EPYC).", "Our DFT code, r²SCAN+SOC single point with density of states (16 atoms, 98 k-points, 784-point k-mesh for the density of states): 74 s on 16 vCPUs (AMD EPYC).", "Together these used 86 vCPU-minutes."]}}